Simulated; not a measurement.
{"formula": "C10H14CoN8O2", "space_group": "P-1", "property": "magnetic ground state among collinear orders", "method": {"name": "r²SCAN+rVV10", "program": "dft", "known_error": "On insulators without a U in our tests, it told rightly whether a magnet has a net moment or is an antiferromagnet in 124 of 135, missed measured ordered moments by 0.4 μB on average, and gave an order to 9 of 22 that really have none. Its competing phases and elements may have used one too. Put on one zero, their energies agreed within 0.13 meV per atom in nine of ten, but about one magnetic run in fifty ended in another state."}, "notes": ["The moments are spins alone, and a site's is that within a sphere whose radius is about 0.4 of its atom's shortest bond.", "Without a U, the gap in r²SCAN+rVV10 of a compound with moments on an open d shell can be several times too narrow."], "caution": "Some of these results are doubtful; see the notes after them.", "structure": {"cell": {"a": 6.21, "b": 7.332, "c": 8.101, "alpha": 101.73, "beta": 105.94, "gamma": 100.51}, "sites": [["Co", "1a", 0, 0, 0], ["C", "2i", 0.1539, 0.8078, 0.5353], ["C", "2i", 0.2146, 0.6447, 0.9046], ["C", "2i", 0.2352, 0.3341, 0.8788], ["C", "2i", 0.4434, 0.1223, 0.288], ["C", "2i", 0.4333, 0.6867, 0.4036], ["O", "2i", 0.2357, 0.1231, 0.2607], ["N", "2i", 0.1723, 0.7903, 0.956], ["N", "2i", 0.2091, 0.1818, 0.9052], ["N", "2i", 0.273, 0.4942, 0.8361], ["N", "2i", 0.39, 0.7943, 0.5573], ["H", "2i", 0.0395, 0.6643, 0.5037], ["H", "2i", 0.096, 0.8719, 0.4259], ["H", "2i", 0.1454, 0.896, 0.6574], ["H", "2i", 0.3831, 0.3061, 0.5636], ["H", "2i", 0.335, 0.5361, 0.3651], ["H", "2i", 0.378, 0.7472, 0.291], ["H", "2i", 0.5019, 0.0489, 0.1829]], "relaxed_in": "r²SCAN+rVV10", "starting_structure": "a measured one from the Crystallography Open Database"}, "values": {"magnetic_order": "antiferromagnetic", "kind_of_order_is_decided_in_this_method": true, "net_moment_μB_per_formula_unit": 0.0, "site_moments_μB": {"Co": [2.58, -2.58], "O": [0.03, -0.03]}, "list_of_orders": [{"order": "the ground state's order (spins opposed in all of the Co–Co pairs at 6.21 Å, all at 7.33 Å and none at 8.10 Å)", "energy_meV_per_magnetic_atom": -1.4}, {"order": "spins opposed in all of the Co–Co pairs at 6.21 Å, all at 7.33 Å and all at 8.10 Å", "energy_meV_per_magnetic_atom": -1.4}, {"order": "spins opposed in none of the Co–Co pairs at 6.21 Å, all at 7.33 Å and all at 8.10 Å", "energy_meV_per_magnetic_atom": -1.4}, {"order": "spins opposed in none of the Co–Co pairs at 6.21 Å, all at 7.33 Å and none at 8.10 Å", "energy_meV_per_magnetic_atom": -1.4}, {"order": "parallel spins", "energy_meV_per_magnetic_atom": 0}]}, "ground_state": {"method": "r²SCAN+rVV10", "program": "dft", "energy_above_hull_meV_per_atom": 226}, "notes_on_the_results": {"notes": ["By their coarse meshes of k-points, the list's energies can be several meV off.", "Its volume ends 8% smaller and its cell's c ends 6% shorter than in the measured structure from which it began. The calculation leaves out thermal and zero-point expansion.", "Spins are opposed in all of the Co–Co pairs at 6.21 Å and in all at 7.33 Å. The spins form alternating (1 −1 0) layers, 5.1 Å apart. With its spins parallel, the net moment is 3.00 μB per formula unit, which counts the spin outside the spheres too.", "This is the lowest state found from 13 collinear starts. The list's distances and energies, per Co, are from rougher runs with fewer k-points, on the structure relaxed from parallel spins. With the full k-points, and relaxed only where that promised a gain, this state lies 1.4 meV per Co below parallel spins. Relaxing this order promised next to no gain, so its structure is the one to which the parallel start relaxed. The list leaves out further states, from 0.0 up.", "Other spin states of Co were relaxed from the one that is given, of a net 3 μB per Co, with any net moment held. They kept its symmetry, so another distortion could lower them. The state of 1 μB lies 304 meV per Co higher."]}}